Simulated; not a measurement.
{"formula": "SrPdO2", "space_group": "Cmcm", "property": "band gap", "method": {"name": "HSE06, without phonons or spin–orbit coupling, but for the values that name the coupling", "program": "dft", "known_error": "We have no test on such crystals, and in our tests on nine compounds of Pd, Pt or Ir without moments, none an oxide, fluoride or chloride, HSE06 missed the measured gap by 0.3 eV on average, either way."}, "notes": ["HSE06's band edges were sought on its k-mesh, at points where the ground state's bands lie at or near their edges, and where its own levels pointed to a narrower gap. So a place that symmetry doesn't fix is usually taken from those bands, and is only rough.", "Coordinates of k are in the reciprocal axes of the conventional cell."], "structure": {"cell": {"a": 5.69, "b": 8.402, "c": 5.293}, "sites": [["Sr", "4c", 0, 0.3491, 0.25], ["Pd", "4a", 0, 0, 0], ["O", "8g", 0.2378, 0.0911, 0.25]], "relaxed_in": "r²SCAN", "starting_structure": "a calculated one from the Alexandria database"}, "values": {"band_gap_eV": 2.39, "gap_type": "indirect", "valence_top_at": "zone-boundary point k = (0, 1, 0)", "conduction_bottom_at": "near k = (0.5, 0.5, 0.35)", "least_direct_gap_eV": 2.77, "least_direct_gap_at": "near k = (0.5, 0, 0)", "band_gap_with_spin_orbit_eV": 2.4}, "ground_state": {"method": "r²SCAN", "program": "dft", "energy_above_hull_meV_per_atom": 119, "band_gap_eV": 0.98, "magnetic_order": "none"}, "notes_on_the_results": {"notes": ["The gap with spin–orbit coupling is HSE06's, plus the 0.01 eV that the coupling adds to the gap in r²SCAN on this structure."]}, "run_times": {"this_property": ["HSE06 single point with band energies (8 atoms, 180 k-points, bands at 5 k-points): 15 s on 16 vCPUs (AMD EPYC).", "r²SCAN+SOC single point with band energies (8 atoms, 72 k-points, with a search for the band edges over many further k-points): 5 s on 16 vCPUs (AMD EPYC).", "Together these used 5.3 vCPU-minutes.", "Of these, the runs added for a study of the band edges with spin–orbit coupling (methods run: r²SCAN+SOC) used 80 vCPU-seconds.", "A calculation may also rest on runs that weren't added for it."]}}